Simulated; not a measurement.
{"formula": "CaAu4Si2", "space_group": "Cmmm", "property": "relaxed structure and formation energy", "method": {"name": "r²SCAN", "program": "our DFT code", "known_error": "On alloys and other crystals with few anions or none in our tests, it missed measured formation enthalpies by 0.05 eV per atom and volumes by 1.5% on average. Its competing phases and elements may have used one too. Put on one zero, their energies agreed within 0.13 meV per atom in nine of ten, but about one magnetic run in fifty ended in another state."}, "notes": ["A learned potential took the relaxation's first steps, and DFT finished it. No distortion of lower symmetry was looked for, except any that an order of spins or orbitals brings, so the crystal may be unstable against one.", "The values with spin–orbit coupling rest on a further run, with no atom moved. All the others leave it out. In our tests on six compounds, our DFT code and VASP differed by 0.01 eV per atom on average in the coupling's effect on the formation energy.", "The hull is built from a list of measured and predicted phases of these elements, in the same method. Most of those were relaxed by a learned potential and then loosely by DFT, which in a few left the potential's cell as it was.", "In our tests the cohesive energies of 22 transition metals missed by 0.4 eV per atom on average, and a compound carries its elements' errors in proportion.", "The states at the Fermi level are averaged over about 0.1 eV.", "A label such as Au1 counts that element's sites, in the structure's order.", "The formation energy is relative to fcc Ca, fcc Au and diamond Si.", "Our list of phases has no other structure of this formula, so none was compared."], "structure": {"cell": {"a": 4.378, "b": 13.425, "c": 4.427}, "sites": [["Ca", "2a", 0, 0, 0], ["Au", "4i", 0, 0.3294, 0], ["Au", "4j", 0, 0.174, 0.5], ["Si", "4j", 0, 0.4118, 0.5]], "relaxed_in": "r²SCAN", "before_relaxation": {"source": "a calculated one, made by putting other elements into a structure from the Materials Project or the Crystallography Open Database and relaxing it with the learned potential PET-OMat", "space_group": "Cmmm", "cell": {"a": 4.514, "b": 13.008, "c": 4.578}, "sites": [["Ca", "2a", 0, 0, 0], ["Au", "4i", 0, 0.3313, 0], ["Au", "4j", 0, 0.1724, 0.5], ["Si", "4j", 0, 0.408, 0.5]]}}, "values": {"formation_energy_eV_per_atom": -0.416, "energy_above_hull_meV_per_atom": 0, "cohesive_energy_eV_per_atom": 4.0, "band_gap_eV": 0.0, "states_at_fermi_level_per_eV_per_atom": 0.37, "unenhanced_sommerfeld_coefficient_mJ_per_K2_per_mol_of_atoms": 0.88, "density_g_per_cm3": 11.29, "volume_Å3_per_atom": 18.58, "magnetic_order": "none", "formation_energy_with_spin_orbit_eV_per_atom": -0.426, "band_gap_with_spin_orbit_eV": 0.0, "states_at_fermi_level_with_spin_orbit_per_eV_per_atom": 0.38, "dimensions_of_bonding": 3, "is_polar": false, "nearest_neighbours_Å": {"Si–Si": 2.37, "Au–Si": 2.47, "Ca–Au": 3.17}, "neighbours": {"Ca": "8 Au (4 at 3.17 and 4 at 3.22 Å) and 8 Si at 3.33 Å", "Au1": "2 Si at 2.47 Å (127° apart), 8 Au (2 at 3.04, 2 at 3.06 and 4 at 3.11 Å) and 2 Ca at 3.17 Å", "Au2": "2 Si at 2.47 Å (124° apart), 8 Au (2 at 2.99, 2 at 3.04 and 4 at 3.11 Å) and 2 Ca at 3.22 Å [1 more Si at 3.19 Å]", "Si": "1 Si at 2.37 Å, 4 Au at 2.47 Å and 4 Ca at 3.33 Å [1 more Au at 3.19 Å]"}, "lowest_mixture_of_other_formulas": [{"formula": "Ca2Au6Si3", "space_group": "P-62m", "share_of_atoms": 0.524, "formation_energy_eV_per_atom": -0.515, "structure_is_from": "Alexandria"}, {"formula": "CaAu6Si2", "space_group": "P4/mmm", "share_of_atoms": 0.429, "formation_energy_eV_per_atom": -0.32, "structure_is_from": "Alexandria"}, {"formula": "Si", "share_of_atoms": 0.048}], "energy_above_that_mixture_meV_per_atom": -9}, "notes_on_the_results": {"notes": ["The relaxed crystal is itself among the listed phases, one from Alexandria.", "No lower state came from starting with parallel spins."]}, "run_times": {"relaxation_and_ground_state": ["The learned potential PET-MAD, first guess at the structure, which DFT may not use (7 atoms): 14 s on 4 vCPUs (AMD EPYC).", "Our DFT code, r²SCAN single point, 5 runs (7 atoms): from 10 s (75 k-points, spin-polarised) to 22 s (672 k-points) on 4 vCPUs (AMD EPYC), summing to 73 s.", "Our DFT code, r²SCAN relaxation (7 atoms, 270 k-points, 6 steps): 21 s on 4 vCPUs (AMD EPYC).", "Our DFT code, r²SCAN relaxation (7 atoms, 672 k-points, 5 steps): 20 s on 16 vCPUs (AMD EPYC).", "Our DFT code, r²SCAN single point with band energies (7 atoms, 324 k-points, bands at 286 k-points): 13 s on 16 vCPUs (AMD EPYC).", "Our DFT code, r²SCAN single point with density of states (7 atoms, 189 k-points, 1,512-point k-mesh for the density of states): 17 s on 4 vCPUs (AMD EPYC).", "Our DFT code, r²SCAN+SOC single point with density of states (7 atoms, 189 k-points, 1,512-point k-mesh for the density of states): 24 s on 16 vCPUs (AMD EPYC).", "Together these used 24 vCPU-minutes."]}}